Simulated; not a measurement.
{"formula": "YbSi2", "space_group": "P6/mmm", "property": "Bader charges", "method": {"name": "r²SCAN, with Bader's analysis of the density", "program": "our DFT code", "known_error": "In our tests on over 100 crystals, our DFT code's and VASP's mean charges of an element differed by 0.01 e in the median, and by about 0.3 e at most, in perchlorates, where our DFT code's match a calculation with all the electrons."}, "notes": ["A Bader charge is not an oxidation state: in a salt it's usually smaller, and in an alloy it also counts how the atoms share the space.", "Our own script averages the atoms' charges, and gives any maximum of the density on a bond between two like atoms of a non-metal or metalloid to those atoms.", "Electrons between the atoms, as in an electride, count as an atom's unless the density has a maximum there.", "The values leave out spin–orbit coupling.", "The remaining notes are on the crystal's structure and ground state.", "A real form can lie above another if it is made at high pressure or temperature. DFT can also misrank two forms, as r²SCAN puts rutile above anatase, and hcp Co above bcc.", "r²SCAN binds trivalent Yb too weakly, by about 0.6 eV for each Yb atom beyond its usual error, and divalent YbCl₂ by 0.4, in our tests against measurement. It also puts Yb's filled 4f levels too high, which narrows the gap of a compound of divalent Yb or closes it."], "caution": "The crystal's structure or ground state is in some doubt; see the notes after the results.", "values": {"mean_charges_e": {"Yb": 1.35, "Si": -0.68}, "mean_basin_volumes_Å3": {"Yb": 15.4, "Si": 19.7}}, "structure": {"cell": {"a": 4.009, "c": 3.936}, "sites": [["Yb", "1a", 0, 0, 0], ["Si", "2d", "1/3", "2/3", 0.5]], "relaxed_in": "r²SCAN", "starting_structure": "a calculated one from the Materials Project"}, "ground_state": {"method": "r²SCAN", "program": "our DFT code", "energy_above_hull_meV_per_atom": 28, "magnetic_order": "none"}, "notes_on_the_results": {"notes": ["The remaining notes are on the crystal's structure and ground state.", "The crystal lies 28 meV per atom above another structure of this formula, one from the Materials Project in space group I4_1/amd."]}, "run_times": {"this_property": ["Our DFT code, r²SCAN single point with Bader charges (3 atoms, 17×17×17 k-mesh): 21 s on 4 vCPUs (AMD EPYC)."]}}